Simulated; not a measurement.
{"formula": "Ga3AsTeSe2", "space_group": "Cm", "property": "large polarons", "method": {"name": "r²SCAN+rVV10, by Fröhlich's model and Feynman's solution of it, from the band masses, the Born charges and the vibrations at Γ, with the response to a field in r²SCAN", "program": "dft", "known_error": "In our tests on six simple semiconductors and halides, the electrons' coupling lay within 20% of the value that follows from measurements in five (listed by Devreese, arXiv:cond-mat/0004497) and was half of it in CuCl (whose measured phonon we took from memory), and holes, edges of d or f bands and compounds of Pb, Bi or Po weren't tested."}, "notes": ["Spin–orbit coupling is left out. Where an edge is made of the levels of As or Te or Se, other than s levels, it can change that carrier's mass severalfold, and the other values change with the mass.", "Masses are in electron masses, at the polar phonons' energy from each band edge, and α is the Fröhlich coupling. The model leaves out short-range forces, which can trap a carrier whatever its α."], "caution": "Some of these results are doubtful; see the notes after them.", "structure": {"cell": {"a": 13.237, "b": 3.976, "c": 6.844, "beta": 98.49}, "sites": [["Ga", "2a", 0, 0, 0], ["Ga", "2a", 0.2351, 0, 0.7787], ["Ga", "2a", 0.4878, 0, 0.5057], ["As", "2a", 0.4241, 0, 0.8233], ["Te", "2a", 0.6863, 0, 0.53], ["Se", "2a", 0.1786, 0, 0.0853], ["Se", "2a", 0.9208, 0, 0.3093]], "relaxed_in": "r²SCAN+rVV10", "starting_structure": "a calculated one, made by putting other elements into a structure from the Materials Project or the Crystallography Open Database and relaxing it with the learned potential PET-OMat"}, "values": {"electron_frohlich_coupling": 0.242, "electron_polaron_binding_meV": 5.8, "electron_polaron_mass_m_e": 0.12, "hole_frohlich_coupling": 0.482, "hole_polaron_binding_meV": 12, "hole_polaron_mass_m_e": 0.42, "mean_longitudinal_polar_phonon_meV": 24}, "ground_state": {"method": "r²SCAN+rVV10", "program": "dft", "energy_above_hull_meV_per_atom": 27, "magnetic_order": "none"}, "notes_on_the_results": {"notes": ["ε∞ is 8.96 and ε₀ is 12.2, and 1/ε∞ − 1/ε₀, as a mean over directions, is 0.0291. The longitudinal polar modes that screen most lie between 8 and 37 meV. One mean stands for them only roughly.", "Electrons, at Γ: the conductivity mass is 0.11, and α uses ⟨√m⟩² = 0.11. Summed over the polar modes, α is 0.24, and with a mean phonon of 24 meV the length √(ħ/2mω) is 37.8 Å. The polaron is bound by 5.8 meV, and its mass is 0.12.", "Holes, at Γ: the conductivity mass is 0.36, and α uses ⟨√m⟩² = 0.52. Summed over the polar modes, α is 0.48, and with a mean phonon of 25 meV the length √(ħ/2mω) is 17.1 Å. The polaron is bound by 12.1 meV, and its mass is 0.42. With the band's anisotropy, the coupling adds to the polaron's mass, to first order, as α = 0.82 would in a round band. By direction and band, the masses run from about 0.11 to 7.4 or more, so one mass stands for them only roughly.", "Each band within 0.12 eV of an edge is calculated out to 0.4 Å⁻¹ from it, and interpolated smoothly between the calculated directions. The conductivity mass is from the carriers' mean squared speed in those bands, by Boltzmann's weights. Their kT is set to two fifths of the phonons' energy, so that a parabolic band's current would be carried at that energy.", "For the coupling and the range of masses, a band is taken as a parabola in each direction, which understates α and the polaron's mass where it flattens further out. Where it doesn't reach the phonons' energy, the parabola is fitted where it comes nearest to that, and is rough. In the coupling, a split-off band counts by its Boltzmann factor at 300 K, or is left out if it's over 0.04 eV away and flat in some direction. A polaron's mass is the conductivity mass times the factor that Feynman's whole solution gives for the ellipsoid that best fits its band.", "With so narrow a calculated gap, ε∞ and a light band's mass can be far off, and the polarons' values with them.", "The remaining notes are on the crystal's structure and ground state.", "In r²SCAN+rVV10, a gap as narrow as this crystal's is often half the real one, or less."]}, "run_times": {"this_property": ["r²SCAN+rVV10 finite-difference Γ-point phonons with their ground state (7 atoms, 240 k-points): 11 s on one H100 GPU.", "r²SCAN DFPT permittivity and Born charges with their ground state (7 atoms, 240 k-points, further k-points of its own for the field's response): 51 s on 16 vCPUs (AMD EPYC).", "r²SCAN+rVV10 single point with band energies (7 atoms, 128 k-points, bands at 105 k-points): 18 s on 4 vCPUs (AMD EPYC).", "Together these used 15 vCPU-minutes and 11 s of an H100."]}}